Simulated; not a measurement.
{"formula": "Rb2BaU2O7", "space_group": "I4/mmm", "property": "refractive index and optical absorption", "method": {"name": "r²SCAN+U by independent particles, moved to HSE06's gap, without excitons, local fields, phonons or spin–orbit coupling", "program": "dft", "known_error": "We have no test on magnets, and in our tests on 54 other crystals with direct gaps over 1.2 eV, it missed the refractive index measured below the gap by 3% on average."}, "notes": ["In a magnet one shift for all transitions is crude, and those within an ion's own shell, which colour many such crystals, are missing. With uranium, spin–orbit coupling could lower the edge by anything from almost nothing to about 1.2 eV, and no value from this spectrum is corrected for that. If p, d or f levels of uranium form a band edge, spin–orbit coupling mixes them, which can brighten a weak or forbidden transition, though not one that parity forbids, and can shrink the spread between polarisations. r²SCAN+U misplaces the f levels of uranium, so the transitions from or to them are unreliable.", "Spin–orbit coupling, which is left out, splits a partly filled f shell, and may change the gap and this spectrum markedly.", "The onsets share the error of HSE06's gap. We have no test on such magnets, and in our tests on four magnetic dioxides of actinides HSE06 missed the measured gap by 0.3 eV on average.", "The remaining notes are on the crystal's structure and ground state.", "The ground state's moments on uranium are the spins alone, without the orbital moments that spin–orbit coupling brings. The real moments on uranium, and their order, may be quite different, or they may vanish.", "In our tests on UO₂, CeO₂ and CeF₃, the gap in r²SCAN+U was about 1 to 3 eV too narrow (against the measured gaps in Chen and Kaltsoyannis, J. Phys. Chem. C 126, 11426, 2022; Lukens et al., Chemical Science, 2023; and Itoh et al., Journal of Luminescence, 2009).", "With spin–orbit coupling a gap in r²SCAN+U is usually too narrow, so it needn't be nearer the real one than the gap without.", "r²SCAN+U can choose the wrong magnetic order, or give one to a crystal that really has none."], "structure": {"cell": {"a": 4.386, "c": 22.818}, "sites": [["Rb", "4e", 0, 0, 0.1927], ["Ba", "2a", 0, 0, 0], ["U", "4e", 0, 0, 0.4039], ["O", "2b", 0, 0, 0.5], ["O", "4e", 0, 0, 0.3171], ["O", "8g", 0, 0.5, 0.0867]], "relaxed_in": "r²SCAN+U (U = 1 eV on uranium)", "starting_structure": "a calculated one from the Alexandria database"}, "values": {"refractive_index_at_long_wavelengths": 1.91, "electronic_permittivity": 3.66, "refractive_index_at_589_nm": 1.95, "refractive_index_at_589_nm_by_polarisation": {"across c": 1.93, "along c": 1.99}, "birefringence_at_long_wavelengths": 0.056, "birefringence_at_589_nm": 0.056, "abbe_number": 33, "onset_of_direct_absorption_at_1_per_μm_eV": 5.12, "onset_above_band_gap_eV": 1.36, "onset_of_direct_absorption_at_10_per_μm_eV": 5.43, "direct_absorption_at_589_nm_per_μm": 0, "efficiency_of_an_ideal_solar_cell_0.5_μm_thick_by_direct_absorption_percent": 0.1}, "ground_state": {"method": "r²SCAN+U", "program": "dft", "energy_above_hull_meV_per_atom": 0, "magnetic_order": "antiferromagnetic"}, "notes_on_the_results": {"notes": ["Every transition is moved up by 1.31 eV, which makes the least direct gap 3.78 eV, as in HSE06. The band gap in HSE06 is 3.75 eV, and without phonons nothing is absorbed between the two.", "The transition across r²SCAN+U's least direct gap is forbidden or nearly so: its Kane energy 2|p|²/m is under 0.01 eV. The first transition at that point whose mean Kane energy is 1 eV or more lies 1.68 eV higher.", "Direct absorption that is under 1 per μm, but can still matter in a thick piece, begins at the least direct gap of 3.78 eV.", "Some polarisation reaches 1 per μm at 4.14 eV, and each has done so by 4.42 eV. But they don't all reach it at once until 5.30 eV. By axis, it is first reached at 4.14 eV across c and 4.41 eV along c.", "Up to 11 eV, the mean ε₂, smoothed by 0.1 eV, has peaks of 4.2 at 5.9 eV, 3.5 at 7.4 eV and 4.3 at 8.8 eV."]}, "run_times": {"this_property": ["HSE06 single point with band energies, 2 runs (24 atoms, 20 k-points, bands at 4 k-points, spin-polarised): 6.0 to 13 min each on 16 vCPUs (Intel Xeon).", "PBEsol+U single point, 2 runs (24 atoms, 9 k-points, spin-polarised): 21 to 22 s each on 4 vCPUs (Intel Xeon).", "PBEsol+U search for the lowest filling of the orbitals (24 atoms, 9 k-points, spin-polarised, light settings): 29 s on 4 vCPUs (Intel Xeon).", "r²SCAN+U single point with independent-particle optics, 2 runs (24 atoms, 100 k-points, spin-polarised): 37 s (1 k-point for the optics, 96 empty bands) and 19 min (145 empty bands, k·p interpolation between the k-points) on 16 vCPUs.", "Together these used 10 vCPU-hours."]}}